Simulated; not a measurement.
{"subject": "A step of wet etching: the Si–N bond of SiF₂–NH in the ring SiF₂NH(SiH₂NH), attacked in water by water, with 3 further water molecules", "context": "The cluster is a free molecule that stands for one site of silicon nitride, with no lattice to hold it. The etchant is met in rinses and every aqueous bath. Clusters and etchants are crossed systematically, so this needn't be a workable etch, and one step's rate isn't a film's etch rate.", "cluster_smiles": "F[Si:1]1(F)N[SiH2][NH:2]1", "etchant_smiles": "[OH2:3]", "numbered_atoms": "1 is the centre, 2 leaves it, and 3 or an atom like it attacks. Protons on N, O, S and halogens are free to move, so the names are of the starting forms.", "total_charge": 0, "method": {"search": "A learned potential (OrbMol-v2), with a correction for the solvent that we fitted to DFT, searched at random for the complexes, intermediates and saddles, with protons passing directly or by way of the other molecules. It kept only paths on which the named etchant breaks the named bond, though a water may bind the centre too, and which leave the cluster's other bonds whole. So an attack by another of the molecules, on another bond or on a capping group may be faster. Most of that search ran on a quicker network that we taught to copy the potential, which then refined the lowest. All structures are closed shells, so no path by way of radicals, or of the solid's own electrons and holes, was searched.", "structures_and_vibrations": "B3LYP-D4 in PySCF, in a C-PCM continuum of water with SMD's radii (but at least 2 Å for metals), then converged the lowest candidates, followed each saddle downhill to both its ends by relaxations in short steps, and gave the vibrations, by differences of its forces. Its basis is def2-SVP on H to F, and def2-TZVP on heavier atoms without the main groups' f functions, with diffuse functions on N, chalcogens and halogens. Every structure, vibration and energy here is from DFT or beyond. ", "energies": "Final energies are single points by PySCF, in the def2-TZVPD basis with density fitting, in SMD's continuum of water at 25 °C, with SMD18's radii for Br and I and at least 2 Å for each metal. Elements past Kr have def2's scalar-relativistic core potentials, and there is no other relativity, no spin–orbit coupling and no counterpoise correction. The second continuum is C-PCM, with 1.2 times the van der Waals radii (1.32 Å for H, and at least 2.4 Å for metals) and no surface tensions. The values in a vacuum are on the same structures. There most ions with two or more negative charges don't bind their last electrons, which only the basis holds in. CCSD(T) is a composite estimate of its basis limit in a vacuum, with ωB97M-V's solvation energy added: Hartree–Fock in quadruple zeta, MP2's correlation extrapolated from triple and quadruple zeta (both by PySCF), and Psi4's DLPNO-CCSD(T) less its local MP2 in triple zeta, with its normal cut-offs, but for a tight one on pairs and looser ones on triples. The bases are jun-cc-pV(n+d)Z for H, B to F and Al to Cl, cc-pwCVnZ for the d block, and aug-cc-pwCVnZ less its highest diffuse shell for the heavier p block, with core potentials from Cu on. The d block's outer cores and the heavier p block's d shells are correlated, and other cores are frozen. On 14 small reactions of ours, the local approximation was 0.014 eV (0.6% of their mean size) from canonical CCSD(T) on average, and at most 0.04 eV (3%), and bound every complex a little too weakly.", "charges_and_bond_orders": "Charges, Wiberg's bond orders (both in intrinsic atomic orbitals) and frontier levels are ωB97M-V's in SMD. Atoms are numbered by their lines in that point's own structure, and angles are in degrees.", "free_energies": "A free energy adds to each method's energy the zero-point and thermal terms of a rigid rotor and harmonic oscillator, with Grimme's free-rotor entropy for soft modes, at 1 mol/L. Each state is the lowest arrangement that was found for it, with no symmetry number or entropy of conformers, so values are for one bond. Changes of conformer and of hydrogen bonds, the moves of protons away from an intermediate's centre or within the reactants' and products' complexes, and a metal's uptake of water are all taken to be fast.", "barriers_and_rates": "The barrier is the largest rise in free energy along the path, from the separate reactants, their complex, or any intermediate that is reached before that rise's top. B3LYP-D4, with estimated thermal terms, judges which minima off the path are so reached. But where such a minimum seemed deep enough to raise the barrier, and its way in lay within about 30 kJ/mol of that top, ωB97M-V at 25 °C settles it for all methods. Every method's barrier is along the path that is lowest by ωB97M-V, which needn't be its own lowest. Rates are Eyring's, with no tunnelling or recrossing. The continuum is that of pure water at 25 °C at every temperature, which is a rough stand-in for a hot or concentrated bath, and its own entropy is counted in the energy. Bringing molecules together costs a gas's entropy here, so a barrier from the separate reactants probably grows too fast with temperature, by roughly 15 kJ/mol in 100 K, and these rates give no reliable activation energy."}, "known_errors": "These calculations missed their check against measurements, in every method. On 31 measured rates of molecules in water, ωB97M-V's barriers are 13 kJ/mol (17%) off on average, which is over a hundredfold in rate. It orders 49 of 53 clearly different pairs of molecules' rates rightly, but its differences are about as far off as the measured ones are large. Against 19 etch rates of Si, Ge and their compounds, each taken as one site's barrier, it's 27 kJ/mol (30%) off, and orders only 16 of 21 clear pairs rightly, so it doesn't predict selectivities. Its 22 activation energies are 30 kJ/mol (51%) too low on average. No molecule tested an oxidation, fluoride's attack on Si, or any bond of Si or Ge but Si–O, and nothing tested HfO₂, ZrO₂, a low-k film or any III–V compound but AlN. For Si–N bonds, ωB97M-V's barriers are 38 kJ/mol (40%) too low on average against six etch rates of silicon nitride, and they wrongly make it faster than silica in dilute HF. In our own tests, three new searches in place of the one, with an earlier and less thorough way of following them up, moved 102 barriers by 4 kJ/mol (6%) on average, 13 of them by over 10, and by at most 26. Converging and vibrating the structures again in a triple-zeta basis on every atom moved 21 smaller cases' barriers by 1.2 kJ/mol (1.4%) on average, and by at most 4. The forces leave out the grid's response. Adding it, on a finer grid, moved 34 structures' free energies by 0.3 kJ/mol on average (0.4% of a typical barrier), and by at most 3.", "separate_reactants": {"about": "The zero of every level is the cluster alone at 1 mol/L, and the etchant together with its waters at 13.8 mol/L, which is pure water's 55.3 shared among such clusters, each in the continuum.", "cluster": {"centre": "Si2", "centre's_charge": 1.96, "centre's_neighbours": [{"atoms": "Si2–N6", "group": "NH(Si), which leaves", "length_ang": 1.693, "bond_order": 0.81, "charge": -1.22, "hydrogen_bonds_accepted": 0}, {"atoms": "Si2–F1", "group": "F", "length_ang": 1.607, "bond_order": 0.64, "charge": -0.57, "hydrogen_bonds_accepted": 0, "angle_from_the_leaving_atom": 117}, {"atoms": "Si2–F3", "group": "F", "length_ang": 1.607, "bond_order": 0.64, "charge": -0.57, "hydrogen_bonds_accepted": 0, "angle_from_the_leaving_atom": 117}, {"atoms": "Si2–N4", "group": "NH(Si)", "length_ang": 1.693, "bond_order": 0.81, "charge": -1.22, "hydrogen_bonds_accepted": 0, "angle_from_the_leaving_atom": 89}], "highest_filled_eV": -9.941, "lowest_empty_eV": 0.866}, "etchant_with_its_waters": {"molecules": "4 H₂O", "highest_filled_eV": -11.552}}, "mechanism": "associative: the centre takes a new group, and the bond breaks afterwards", "lowest_path_found": [{"point": "the reactants' complex", "molecules": "Si₂H₄N₂F₂ + 4 H₂O", "free_energy_at_25_C_kJ_per_mol": {"ωB97M-V": 23.7, "PBE0-D3(BJ)": 22.1, "r²SCAN-D4": 21.0, "LC-ωPBE-D3(BJ)": 24.8, "CCSD(T)": 26.2, "ωB97M-V in C-PCM": 27.7}, "energy_without_thermal_terms_by_ωB97M-V_kJ_per_mol": -19.6, "centre": "Si2", "centre's_charge": 1.94, "centre's_neighbours": [{"atoms": "Si2–N6", "group": "NH(Si), which leaves", "length_ang": 1.694, "bond_order": 0.82, "charge": -1.22, "hydrogen_bonds_accepted": 0}, {"atoms": "Si2–F1", "group": "F", "length_ang": 1.608, "bond_order": 0.64, "charge": -0.57, "hydrogen_bonds_accepted": 0, "angle_from_the_leaving_atom": 117}, {"atoms": "Si2–F3", "group": "F", "length_ang": 1.61, "bond_order": 0.63, "charge": -0.57, "hydrogen_bonds_accepted": 0, "angle_from_the_leaving_atom": 116}, {"atoms": "Si2–N4", "group": "NH(Si)", "length_ang": 1.691, "bond_order": 0.82, "charge": -1.22, "hydrogen_bonds_accepted": 0, "angle_from_the_leaving_atom": 90}]}, {"point": "saddle 1", "what": "Between the two ends of its descents, Si2–O9 forms.", "unstable_mode_per_cm": "77i", "that_mode_mostly_changes": ["Si2–O9"], "free_energy_at_25_C_kJ_per_mol": {"ωB97M-V": 25.5, "PBE0-D3(BJ)": 29.0, "r²SCAN-D4": 23.7, "LC-ωPBE-D3(BJ)": 29.1, "CCSD(T)": 31.0, "ωB97M-V in C-PCM": 29.1}, "energy_without_thermal_terms_by_ωB97M-V_kJ_per_mol": -20.1, "centre": "Si2", "centre's_charge": 1.91, "centre's_neighbours": [{"atoms": "Si2–N6", "group": "NH(Si), which leaves", "length_ang": 1.73, "bond_order": 0.75, "charge": -1.22, "hydrogen_bonds_accepted": 0}, {"atoms": "Si2–F1", "group": "F", "length_ang": 1.616, "bond_order": 0.62, "charge": -0.58, "hydrogen_bonds_accepted": 0, "angle_from_the_leaving_atom": 108}, {"atoms": "Si2–F3", "group": "F", "length_ang": 1.615, "bond_order": 0.62, "charge": -0.58, "hydrogen_bonds_accepted": 0, "angle_from_the_leaving_atom": 108}, {"atoms": "Si2–N4", "group": "NH(Si)", "length_ang": 1.705, "bond_order": 0.81, "charge": -1.2, "hydrogen_bonds_accepted": 0, "angle_from_the_leaving_atom": 87}, {"atoms": "Si2–O9", "group": "OH₂", "length_ang": 2.416, "bond_order": 0.17, "charge": -0.72, "hydrogen_bonds_accepted": 1, "angle_from_the_leaving_atom": 168}], "other_imaginary_modes_counted_as_real_per_cm": ["28i"]}, {"point": "intermediate 1", "what": "an adduct", "molecules": "Si₂H₆N₂OF₂ + 3 H₂O", "free_energy_at_25_C_kJ_per_mol": {"ωB97M-V": 23.6, "PBE0-D3(BJ)": 18.8, "r²SCAN-D4": 11.7, "LC-ωPBE-D3(BJ)": 20.4, "CCSD(T)": 29.2, "ωB97M-V in C-PCM": 28.2}, "energy_without_thermal_terms_by_ωB97M-V_kJ_per_mol": -25.6, "centre": "Si2", "centre's_charge": 1.89, "centre's_neighbours": [{"atoms": "Si2–N6", "group": "NH(Si), which leaves", "length_ang": 1.846, "bond_order": 0.59, "charge": -1.19, "hydrogen_bonds_accepted": 1}, {"atoms": "Si2–F1", "group": "F", "length_ang": 1.651, "bond_order": 0.57, "charge": -0.61, "hydrogen_bonds_accepted": 0, "angle_from_the_leaving_atom": 95}, {"atoms": "Si2–F3", "group": "F", "length_ang": 1.702, "bond_order": 0.51, "charge": -0.65, "hydrogen_bonds_accepted": 0, "angle_from_the_leaving_atom": 175}, {"atoms": "Si2–N4", "group": "NH(Si)", "length_ang": 1.738, "bond_order": 0.77, "charge": -1.2, "hydrogen_bonds_accepted": 0, "angle_from_the_leaving_atom": 83}, {"atoms": "Si2–O9", "group": "OH₂", "length_ang": 1.751, "bond_order": 0.53, "charge": -0.72, "hydrogen_bonds_accepted": 0, "angle_from_the_leaving_atom": 94}]}, {"point": "saddle 2", "what": "Between the two ends of its descents, H16 moves from O7 to N6, H18 moves from O8 to O7 and H19 moves from O9 to O8.", "unstable_mode_per_cm": "260i", "that_mode_mostly_changes": ["O9–H19", "O8–H19"], "free_energy_at_25_C_kJ_per_mol": {"ωB97M-V": 27.6, "PBE0-D3(BJ)": 18.5, "r²SCAN-D4": 9.2, "LC-ωPBE-D3(BJ)": 22.1, "CCSD(T)": 36.1, "ωB97M-V in C-PCM": 34.1}, "energy_without_thermal_terms_by_ωB97M-V_kJ_per_mol": -16.0, "centre": "Si2", "centre's_charge": 1.88, "centre's_neighbours": [{"atoms": "Si2–N6", "group": "NH(Si), which leaves", "length_ang": 1.875, "bond_order": 0.56, "charge": -1.18, "hydrogen_bonds_accepted": 1}, {"atoms": "Si2–F1", "group": "F", "length_ang": 1.715, "bond_order": 0.5, "charge": -0.65, "hydrogen_bonds_accepted": 0, "angle_from_the_leaving_atom": 174}, {"atoms": "Si2–F3", "group": "F", "length_ang": 1.659, "bond_order": 0.56, "charge": -0.61, "hydrogen_bonds_accepted": 0, "angle_from_the_leaving_atom": 93}, {"atoms": "Si2–N4", "group": "NH(Si)", "length_ang": 1.745, "bond_order": 0.76, "charge": -1.2, "hydrogen_bonds_accepted": 0, "angle_from_the_leaving_atom": 82}, {"atoms": "Si2–O9", "group": "OH", "length_ang": 1.707, "bond_order": 0.61, "charge": -0.81, "hydrogen_bonds_accepted": 1, "angle_from_the_leaving_atom": 95}], "other_changing_bonds": [{"atoms": "N6–H16", "length_ang": 1.674, "bond_order": 0.17}, {"atoms": "O7–H16", "length_ang": 1.025, "bond_order": 0.68}, {"atoms": "O7–H18", "length_ang": 1.502, "bond_order": 0.2}, {"atoms": "O8–H18", "length_ang": 1.037, "bond_order": 0.63}, {"atoms": "O8–H19", "length_ang": 1.143, "bond_order": 0.48}, {"atoms": "O9–H19", "length_ang": 1.275, "bond_order": 0.35}], "other_imaginary_modes_counted_as_real_per_cm": ["21i"]}, {"point": "intermediate 2", "what": "an adduct", "molecules": "Si₂H₆N₂OF₂ + 3 H₂O", "free_energy_at_25_C_kJ_per_mol": {"ωB97M-V": -72.1, "PBE0-D3(BJ)": -70.6, "r²SCAN-D4": -77.0, "LC-ωPBE-D3(BJ)": -71.4, "CCSD(T)": -68.0, "ωB97M-V in C-PCM": -70.0}, "energy_without_thermal_terms_by_ωB97M-V_kJ_per_mol": -125.5, "note": "It's the same molecule as intermediate 3, but for its conformer and any protons away from the centre, with a like group named as the one that leaves. So no saddle need be crossed between them.", "centre": "Si2", "centre's_charge": 1.93, "centre's_neighbours": [{"atoms": "Si2–N6", "group": "NH₂(Si), which leaves", "length_ang": 2.214, "bond_order": 0.29, "charge": -0.98, "hydrogen_bonds_accepted": 0}, {"atoms": "Si2–F1", "group": "F", "length_ang": 1.656, "bond_order": 0.56, "charge": -0.62, "hydrogen_bonds_accepted": 0, "angle_from_the_leaving_atom": 173}, {"atoms": "Si2–F3", "group": "F", "length_ang": 1.629, "bond_order": 0.6, "charge": -0.59, "hydrogen_bonds_accepted": 0, "angle_from_the_leaving_atom": 85}, {"atoms": "Si2–N4", "group": "NH(Si)", "length_ang": 1.721, "bond_order": 0.77, "charge": -1.2, "hydrogen_bonds_accepted": 0, "angle_from_the_leaving_atom": 76}, {"atoms": "Si2–O9", "group": "OH", "length_ang": 1.645, "bond_order": 0.74, "charge": -0.9, "hydrogen_bonds_accepted": 1, "angle_from_the_leaving_atom": 91}]}, {"point": "saddle 3", "what": "Between the two ends of its descents, Si2–N6 breaks.", "unstable_mode_per_cm": "132i", "that_mode_mostly_changes": ["Si2–N6"], "free_energy_at_25_C_kJ_per_mol": {"ωB97M-V": -70.8, "PBE0-D3(BJ)": -68.6, "r²SCAN-D4": -76.0, "LC-ωPBE-D3(BJ)": -69.2, "CCSD(T)": -66.8, "ωB97M-V in C-PCM": -67.8}, "energy_without_thermal_terms_by_ωB97M-V_kJ_per_mol": -121.3, "centre": "Si2", "centre's_charge": 1.95, "centre's_neighbours": [{"atoms": "Si2–N6", "group": "NH₂(Si), which leaves", "length_ang": 2.36, "bond_order": 0.22, "charge": -0.99, "hydrogen_bonds_accepted": 0}, {"atoms": "Si2–F1", "group": "F", "length_ang": 1.646, "bond_order": 0.57, "charge": -0.61, "hydrogen_bonds_accepted": 0, "angle_from_the_leaving_atom": 174}, {"atoms": "Si2–F3", "group": "F", "length_ang": 1.622, "bond_order": 0.6, "charge": -0.59, "hydrogen_bonds_accepted": 0, "angle_from_the_leaving_atom": 84}, {"atoms": "Si2–N4", "group": "NH(Si)", "length_ang": 1.71, "bond_order": 0.79, "charge": -1.21, "hydrogen_bonds_accepted": 0, "angle_from_the_leaving_atom": 74}, {"atoms": "Si2–O9", "group": "OH", "length_ang": 1.636, "bond_order": 0.75, "charge": -0.91, "hydrogen_bonds_accepted": 1, "angle_from_the_leaving_atom": 85}]}, {"point": "the products' complex", "molecules": "Si₂H₈N₂O₂F₂ + 2 H₂O", "free_energy_at_25_C_kJ_per_mol": {"ωB97M-V": -119.3, "PBE0-D3(BJ)": -112.8, "r²SCAN-D4": -125.7, "LC-ωPBE-D3(BJ)": -120.8, "CCSD(T)": -112.9, "ωB97M-V in C-PCM": -114.8}, "energy_without_thermal_terms_by_ωB97M-V_kJ_per_mol": -183.0, "centre": "Si2", "centre's_charge": 1.92, "centre's_neighbours": [{"atoms": "Si2–N6", "group": "NH₃(Si), which leaves", "length_ang": 3.709, "bond_order": 0, "charge": -0.79, "hydrogen_bonds_accepted": 0}, {"atoms": "Si2–F1", "group": "F", "length_ang": 1.771, "bond_order": 0.43, "charge": -0.66, "hydrogen_bonds_accepted": 0}, {"atoms": "Si2–F3", "group": "F", "length_ang": 1.696, "bond_order": 0.49, "charge": -0.66, "hydrogen_bonds_accepted": 0}, {"atoms": "Si2–N4", "group": "NH(Si)", "length_ang": 1.747, "bond_order": 0.7, "charge": -1.19, "hydrogen_bonds_accepted": 0}, {"atoms": "Si2–O8", "group": "OH", "length_ang": 1.674, "bond_order": 0.71, "charge": -0.92, "hydrogen_bonds_accepted": 0}, {"atoms": "Si2–O10", "group": "OH", "length_ang": 1.691, "bond_order": 0.66, "charge": -0.89, "hydrogen_bonds_accepted": 1}]}], "barrier": {"at_25_C_kJ_per_mol": {"ωB97M-V": 27.6, "PBE0-D3(BJ)": 29.0, "r²SCAN-D4": 23.7, "LC-ωPBE-D3(BJ)": 29.1, "CCSD(T)": 36.1, "ωB97M-V in C-PCM": 34.1}, "range_over_the_methods_kJ_per_mol": 12.4, "that_range_as_percent_of_ωB97M-V's_barrier": 45, "by_ωB97M-V_it_runs": "from the separate reactants to saddle 2", "its_parts_by_ωB97M-V_kJ_per_mol": {"energy_in_a_vacuum": 18.7, "the_continuum": -34.7, "zero_point_energy": -1.4, "thermal_enthalpy": -2.8, "minus_T_times_entropy": 47.8}, "the_same_rise_by_the_structures'_B3LYP-D4_kJ_per_mol": 20.0}, "rates": [{"celsius": 25, "barrier_by_ωB97M-V_kJ_per_mol": 27.6, "log10_of_the_rate_per_second_in_pure_water": {"ωB97M-V": 8.0, "PBE0-D3(BJ)": 7.7, "r²SCAN-D4": 8.6, "LC-ωPBE-D3(BJ)": 7.7, "CCSD(T)": 6.5, "ωB97M-V in C-PCM": 6.8}}, {"celsius": 80, "barrier_by_ωB97M-V_kJ_per_mol": 37.2, "log10_of_the_rate_per_second_in_pure_water": {"ωB97M-V": 7.4, "PBE0-D3(BJ)": 7.4, "r²SCAN-D4": 8.2, "LC-ωPBE-D3(BJ)": 7.4, "CCSD(T)": 6.1, "ωB97M-V in C-PCM": 6.4}}, {"celsius": 160, "barrier_by_ωB97M-V_kJ_per_mol": 51.5, "log10_of_the_rate_per_second_in_pure_water": {"ωB97M-V": 6.7, "PBE0-D3(BJ)": 7.1, "r²SCAN-D4": 7.7, "LC-ωPBE-D3(BJ)": 7.1, "CCSD(T)": 5.7, "ωB97M-V in C-PCM": 6.0}}], "other_minima": [{"point": "intermediate 3", "what": "an adduct", "molecules": "Si₂H₆N₂OF₂ + 3 H₂O", "free_energy_at_25_C_kJ_per_mol": {"ωB97M-V": -72.1, "PBE0-D3(BJ)": -70.8, "r²SCAN-D4": -77.1, "LC-ωPBE-D3(BJ)": -71.2, "CCSD(T)": -68.7, "ωB97M-V in C-PCM": -71.9}, "energy_without_thermal_terms_by_ωB97M-V_kJ_per_mol": -123.8, "note": "It's the same molecule as intermediate 2, but for its conformer and any protons away from the centre, with a like group named as the one that leaves. So no saddle need be crossed between them.", "centre": "Si2", "centre's_charge": 1.93, "centre's_neighbours": [{"atoms": "Si2–N6", "group": "NH(Si), which leaves", "length_ang": 1.719, "bond_order": 0.78, "charge": -1.21, "hydrogen_bonds_accepted": 0}, {"atoms": "Si2–F1", "group": "F", "length_ang": 1.628, "bond_order": 0.6, "charge": -0.59, "hydrogen_bonds_accepted": 0, "angle_from_the_leaving_atom": 119}, {"atoms": "Si2–F3", "group": "F", "length_ang": 1.654, "bond_order": 0.56, "charge": -0.62, "hydrogen_bonds_accepted": 0, "angle_from_the_leaving_atom": 98}, {"atoms": "Si2–N4", "group": "NH₂(Si)", "length_ang": 2.237, "bond_order": 0.28, "charge": -0.99, "hydrogen_bonds_accepted": 0, "angle_from_the_leaving_atom": 76}, {"atoms": "Si2–O7", "group": "OH", "length_ang": 1.643, "bond_order": 0.74, "charge": -0.9, "hydrogen_bonds_accepted": 1, "angle_from_the_leaving_atom": 124}]}], "net_reaction": {"about": "That bond's reaction with the neutral reagent, between separate molecules in the continuum with no explicit water, each at 1 mol/L but for water, which is pure. Against eight measured equilibria, ωB97M-V's net reactions are 28 kJ/mol (109%) too favourable for the four in which HF replaces a borate's OH, and 6 (47%) off on average for the rest.", "smiles": "F[Si]1(F)N[SiH2]N1 + O >> N[SiH2]N[Si](O)(F)F", "free_energy_at_25_C_kJ_per_mol": {"ωB97M-V": -97.2, "PBE0-D3(BJ)": -97.6, "r²SCAN-D4": -105.7, "LC-ωPBE-D3(BJ)": -94.6, "CCSD(T)": -97.1, "ωB97M-V in C-PCM": -100.3}, "energy_without_thermal_terms_by_ωB97M-V_kJ_per_mol": -133.8}, "other_saddles_or_held_points": {"about": "These are the structures' own B3LYP-D4 energies, with no thermal terms, above the reactants' complex. None is on the paths above.", "list": [{"between": ["intermediate 3", "an adduct"], "is_a_saddle": true, "energy_kJ_per_mol": -20.2, "changing_bonds_ang": ["N–H 1.54", "O–H 1.07", "O–H 1.26", "O–H 1.16"]}, {"between": ["intermediate 1", "an adduct"], "is_a_saddle": true, "energy_kJ_per_mol": -2.4, "changing_bonds_ang": ["O–H 1.24", "O–H 1.18"]}, {"between": ["intermediate 3", "intermediate 1"], "is_a_saddle": true, "energy_kJ_per_mol": -0.6, "changing_bonds_ang": ["N–H 1.51", "O–H 1.08", "O–H 1.24", "O–H 1.18"]}]}, "starts_in_the_search": 9347, "series": ["SiF₂ in a ring of NH and SiH₂, in which what changes is the ring's size", "SiF₂–NH in the ring SiF₂NH(SiH₂NH) with each etchant"], "structures_ang": {"the separate cluster": ["F 0.616 1.987 1.460", "Si 0.339 1.139 0.123", "F 0.647 2.247 -0.998", "N 1.138 -0.347 -0.027", "Si -0.368 -1.236 -0.133", "N -1.144 0.328 0.023", "H 2.111 -0.633 -0.057", "H -0.621 -2.175 0.982", "H -0.601 -1.925 -1.422", "H -2.117 0.614 0.051"], "the reactants' complex": ["F -1.943 -1.063 1.296", "Si -1.680 0.348 0.573", "F -0.935 1.144 1.758", "N -0.924 0.306 -0.938", "Si -2.273 1.100 -1.719", "N -3.013 1.122 -0.129", "O 2.502 1.118 -0.063", "O 1.167 -2.396 1.001", "O 1.688 -1.157 -1.380", "O 1.783 -0.062 2.324", "H -0.071 -0.127 -1.289", "H -2.982 0.283 -2.730", "H -1.980 2.436 -2.285", "H -3.874 1.524 0.225", "H 1.872 1.815 -0.301", "H 2.248 0.345 -0.624", "H 0.222 -2.583 1.108", "H 1.336 -1.595 1.558", "H 2.322 -1.649 -1.923", "H 1.517 -1.718 -0.581", "H 2.054 0.435 1.512", "H 0.963 0.374 2.607"], "saddle 1": ["F 0.774 2.656 0.779", "Si 1.433 1.240 0.360", "F 2.142 1.543 -1.059", "N 0.727 -0.258 0.762", "Si 1.961 -0.670 1.925", "N 2.668 0.855 1.509", "O -2.697 0.671 0.197", "O -2.192 -1.942 -0.452", "O -0.454 1.298 -1.148", "O -0.473 -1.142 -2.454", "H -0.107 -0.731 0.436", "H 1.484 -0.809 3.323", "H 2.761 -1.874 1.590", "H 3.506 1.338 1.812", "H -2.580 0.788 1.152", "H -2.596 -0.302 0.040", "H -2.943 -2.431 -0.821", "H -1.593 -1.765 -1.219", "H -1.310 1.186 -0.651", "H -0.534 2.127 -1.645", "H 0.404 -1.543 -2.356", "H -0.380 -0.234 -2.080"], "intermediate 1": ["F -2.311 -0.087 1.260", "Si -0.758 0.433 1.048", "F -0.387 0.010 2.654", "N -0.226 2.074 1.258", "Si -0.648 2.639 -0.314", "N -1.015 0.985 -0.695", "O 0.540 0.303 -2.883", "O 0.551 -2.058 -1.659", "O 0.222 -0.942 0.584", "O 1.130 -2.676 2.277", "H 0.180 2.507 2.080", "H -1.793 3.586 -0.390", "H 0.469 3.237 -1.093", "H -1.873 0.722 -1.181", "H 1.402 0.744 -2.840", "H 0.043 0.602 -2.060", "H -0.222 -2.571 -1.941", "H 0.598 -1.275 -2.273", "H 0.302 -1.365 -0.361", "H 0.581 -1.589 1.282", "H 2.037 -2.948 2.064", "H 1.179 -2.331 3.184"], "saddle 2": ["F -0.435 0.047 2.676", "Si -0.763 0.408 1.032", "F -2.334 -0.074 1.261", "N -0.197 2.049 1.206", "Si -0.660 2.619 -0.348", "N -1.094 0.978 -0.724", "O 0.275 0.118 -2.880", "O 0.666 -1.985 -1.548", "O 0.196 -0.928 0.575", "O 1.327 -2.571 2.379", "H 0.233 2.480 2.018", "H -1.777 3.603 -0.387", "H 0.443 3.181 -1.174", "H -2.014 0.776 -1.117", "H 1.082 0.644 -2.992", "H -0.203 0.506 -2.059", "H -0.018 -2.641 -1.764", "H 0.565 -1.198 -2.217", "H 0.410 -1.498 -0.546", "H 0.597 -1.478 1.301", "H 1.506 -2.163 3.242", "H 2.195 -2.873 2.067"], "intermediate 2": ["F -2.841 -0.844 -1.065", "Si -1.367 -0.119 -1.278", "F -1.802 0.686 -2.625", "N -0.418 -1.548 -1.418", "Si 1.202 -1.047 -1.668", "N 0.669 0.642 -1.701", "O 0.804 2.042 0.938", "O 1.379 -0.164 2.433", "O -1.440 0.789 0.092", "O -1.277 -0.897 2.315", "H -0.804 -2.484 -1.319", "H 1.818 -1.476 -2.942", "H 2.133 -1.292 -0.544", "H 0.720 1.123 -2.602", "H 1.050 1.274 -0.987", "H 0.712 2.830 1.495", "H 1.098 1.312 1.542", "H 1.870 -0.787 1.874", "H -1.492 -0.276 1.584", "H -0.661 1.341 0.359", "H 0.452 -0.509 2.448", "H -1.806 -0.596 3.070"], "saddle 3": ["F 1.211 2.538 -0.289", "Si 1.491 0.939 -0.012", "F 2.952 0.874 -0.712", "N 1.431 0.916 1.697", "Si 1.728 -0.682 2.257", "N 1.978 -1.281 0.625", "O -3.516 0.036 -1.144", "O -1.547 -1.560 -0.056", "O 0.331 0.261 -0.945", "O -1.574 1.729 -2.071", "H 1.223 1.752 2.239", "H 0.571 -1.337 2.906", "H 2.932 -0.824 3.106", "H 2.923 -1.569 0.364", "H -4.000 -0.473 -1.812", "H -2.890 -0.609 -0.730", "H 1.321 -1.975 0.264", "H -1.544 -1.534 0.913", "H -0.816 -0.957 -0.328", "H -0.319 0.876 -1.398", "H -1.541 1.726 -3.040", "H -2.346 1.154 -1.832"], "the products' complex": ["F -1.934 0.668 -0.474", "Si -1.414 -0.994 -0.795", "F -0.882 -2.575 -1.103", "N -0.749 -1.020 0.820", "Si -0.766 0.251 1.938", "N 0.151 1.688 1.232", "O 2.676 0.851 0.409", "O -2.994 -1.446 -1.109", "O 2.213 -0.831 -1.687", "O -0.466 -0.435 -2.079", "H 2.687 -0.583 -2.495", "H 0.022 -0.102 3.136", "H -2.073 0.822 2.305", "H 0.247 2.476 1.887", "H 2.546 0.228 -0.353", "H -0.333 2.046 0.398", "H 1.124 1.407 0.929", "H -3.628 -0.721 -1.014", "H 1.254 -0.711 -1.899", "H -0.235 -1.858 1.088", "H 3.109 0.323 1.096", "H -0.555 0.517 -2.231"], "intermediate 3": ["F -3.039 0.974 -0.756", "Si -1.422 0.874 -0.917", "F -1.410 1.235 -2.531", "N -1.403 0.632 1.306", "Si -0.348 2.050 1.342", "N -0.452 2.181 -0.365", "O -0.874 -0.665 -1.089", "O 2.522 -1.644 0.405", "O 1.705 -0.939 -2.126", "O -0.081 -2.042 1.094", "H -1.008 -0.260 1.623", "H -0.936 3.173 2.105", "H 0.991 1.718 1.878", "H -0.033 2.864 -0.993", "H -0.677 -1.209 -0.283", "H 0.762 -0.808 -1.873", "H 2.341 -1.395 -0.536", "H 3.100 -2.420 0.356", "H 2.011 -0.065 -2.411", "H -2.332 0.732 1.721", "H 0.895 -2.004 0.920", "H -0.309 -2.983 1.129"]}, "run_times": ["search by a learned potential (OrbMol-v2) plus a model of solvation, 3 runs (12 to 22 atoms): 61 to 1,389 s each on 16 vCPUs (AMD EPYC).", "convergence of saddles, with the descents to their ends, by B3LYP-D4 in C-PCM water, in PySCF, 6 runs (22 atoms): 265 to 540 s each on 8 vCPUs (AMD EPYC).", "relaxation of the lowest candidates by B3LYP-D4 in C-PCM water, in PySCF, 5 runs (22 atoms): 246 to 345 s each on 8 vCPUs (AMD EPYC).", "vibrations by B3LYP-D4 in C-PCM water, in PySCF, 9 runs (13 to 22 atoms): 99 to 628 s each on 16 vCPUs (AMD EPYC, Intel Xeon).", "def2-TZVPD single points in PySCF, in four functionals in SMD water, and in ωB97M-V also in C-PCM and a vacuum, 15 runs (3 to 22 atoms): 18 to 710 s each on 4 vCPUs (AMD EPYC, Intel Xeon).", "search by a learned potential (OrbMol-v2) plus a model of solvation, 2 runs (3 to 10 atoms): 10 to 167 s each on 4 vCPUs (AMD EPYC).", "relaxation of the lowest candidates by B3LYP-D4 in C-PCM water, in PySCF, 4 runs (3 to 13 atoms): 16 to 133 s each on 4 vCPUs (AMD EPYC, Intel Xeon).", "vibrations by B3LYP-D4 in C-PCM water, in PySCF, 3 runs (3 to 12 atoms): 7 to 235 s each on 4 vCPUs (AMD EPYC, Intel Xeon)."]}